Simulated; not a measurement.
{"material": "amorphous Sb₂₆As₂₃Ge₂₁Te₃₀", "family": "selector and phase-change alloys", "design": {"base": "Sb", "second": "Te", "second_percent": 30, "third": "Ge", "third_percent": 21, "fourth": "As", "fourth_percent": 23}, "nominal_atomic_percent": {"As": 23.0, "Ge": 21.0, "Sb": 26.0, "Te": 30.0}, "method": "One cell of this glass, which learned potentials quenched from the melt and DFT then relaxed. One cell's values scatter about the glass's. The melts were cooled under a load, which was chosen to bring six trial glasses near their measured densities. So fast a quench leaves more disorder than a real glass has, and the composition may really crystallise or unmix. The cells were relaxed in r²SCAN+rVV10 at one k-point, without spin, first by VASP and then more tightly by our DFT code, which moved this cell's atoms by up to 0.36 Å. The density, the neighbours, the spectrum and HSE06's levels are our DFT code's, of the cells as it left them. The moduli, the formation energy and any dielectric constant are VASP's, of the cells as VASP had left them. A cell counts as relaxed if no force is over 0.15 eV/Å. A learned potential proposes how the ions follow a strain or a field, and directions in which it slides are pinned. That can leave one cell's modulus a fifth too high. The moduli are Voigt's averages, an upper bound. Neighbours are counted within 0.4 Å of the sum of their covalent radii but not across four-membered rings, and their means are over the atoms. The mean bond length averages each kind of bond's median. The formation energy is from the elements' crystals and molecules, whose runs had their own cutoff and k-meshes, with no correction. The electrons' responses are plain r²SCAN's. The spectrum is our DFT code's, of independent electrons on a 2×2×2 mesh, with the empty bands raised by HSE06's shift. Tauc's line is fitted where α is 100,000 to 400,000 per cm. The index is at 1550 nm, from that spectrum alone. The index leaves out the defects' absorption, below the Tauc gap or under 0.25 eV in r²SCAN. A nearly gapless cell's index can be a fifth from the others'. In plain r²SCAN this cell's gap is 0.30 eV at Γ, but 0.09 eV on the spectrum's mesh, so a gap at Γ overstates its band gap.", "check_against_measurements": {"summary": "Against measurements on chalcogenide films and glasses, this method's mean error, and its root-mean-square error in a change, were: density 3% low and 4% (32 cases, and 1 with no value); Young's modulus 14% low and 20% (32 cases); index 7% high and 11% (18 cases); dielectric constant κ 4% high and 24% (8 cases, and 2 with no value); Tauc gap 22% low and 29% (27 cases). Over amorphous materials of all sorts, they were 1% high and 2% for 50 bond lengths, and 1% high and 13% for 53 coordination numbers. Between like materials the Tauc gap did no better than predicting no change. There were too few cases to judge dielectric constant κ. No formation energy or thermal conductivity was compared. The check didn't have our DFT code's relaxation, spectra and levels, so the errors with those are untested.", "properties": {"density": {"bar": "met", "least_change_taken_as_resolved": "10%"}, "Young's modulus": {"bar": "missed, with an error in a change of 20%, against a bar of 13% and 44% for predicting no change", "least_change_taken_as_resolved": "22%"}, "refractive index": {"bar": "missed, with an error in a change of 11%, against a bar of 3.5% and 22% for predicting no change", "least_change_taken_as_resolved": "13%"}, "mean bond length": {"bar": "missed, with an error in a change of 2.7% among films, against a bar of 2% and 22% for predicting no change", "least_change_taken_as_resolved": "4%"}, "mean coordination number": {"bar": "missed, with an error in a change of 13% (15% among films), against a bar of 10% and 69% for predicting no change", "least_change_taken_as_resolved": "17%"}}, "failed": {"Tauc gap, between like materials": "an error in a change of 29%, against a bar of 9% and 24% for predicting no change"}}, "atoms_in_the_cell": {"As": 23, "Ge": 21, "Sb": 25, "Te": 30}, "density_g_per_cm3": 5.668, "youngs_modulus_gpa": null, "mean_coordination": 2.99, "mean_bond_length_angstrom": 2.706, "formation_energy_ev_per_atom": 0.084, "refractive_index": 5.305, "tauc_gap_ev": 0.391, "bulk_modulus_gpa": null, "shear_modulus_gpa": null, "hse06_gap_between_levels_at_gamma_ev": 0.441, "failures": ["It gave no response to a field. As VASP had left it, its gap in r²SCAN is under 0.25 eV, which is too narrow for a finite field."], "structure_from_the_learned_potential": {"cubic_cell_side_angstrom": 14.261, "positions_angstrom": {"As": [[13.691, 12.013, 12.421], [4.749, 11.278, 4.036], [6.42, 12.985, 3.654], [6.158, 13.61, 10.721], [8.526, 12.187, 1.465], [7.279, 1.737, 0.989], [12.955, 10.302, 2.851], [1.778, 9.873, 5.22], [13.517, 5.603, 11.045], [4.786, 4.464, 13.535], [2.31, 10.68, 0.977], [4.414, 7.562, 5.219], [13.586, 2.545, 13.568], [0.191, 9.701, 11.992], [6.359, 2.556, 13.045], [13.759, 10.769, 5.175], [0.792, 4.336, 0.184], [2.75, 7.151, 13.108], [0.899, 1.159, 7.546], [6.932, 4.785, 6.166], [13.383, 8.463, 13.826], [11.345, 8.424, 3.441], [3.86, 10.622, 11.332]], "Ge": [[2.709, 12.322, 5.034], [8.32, 13.782, 11.847], [1.566, 7.215, 5.93], [12.065, 4.206, 12.483], [8.568, 14.189, 14.259], [0.263, 3.562, 6.899], [12.719, 9.327, 9.303], [9.949, 1.114, 10.844], [10.452, 7.764, 13.14], [6.597, 6.582, 4.573], [0.435, 9.169, 1.553], [12.414, 6.017, 3.835], [0.397, 6.445, 13.089], [8.364, 3.964, 13.216], [9.912, 3.525, 11.411], [9.453, 4.056, 9.03], [2.597, 3.415, 13.03], [9.59, 11.66, 12.033], [2.395, 9.596, 13.028], [12.146, 8.938, 5.698], [11.928, 0.807, 9.189]], "Sb": [[4.572, 5.794, 11.133], [9.349, 3.788, 1.437], [8.917, 6.164, 7.324], [5.048, 0.384, 1.999], [8.144, 7.847, 1.234], [10.078, 12.812, 3.66], [12.565, 13.474, 2.337], [0.888, 14.171, 0.435], [6.309, 11.461, 9.097], [5.804, 9.705, 6.033], [5.655, 8.725, 12.053], [11.972, 2.07, 1.474], [13.847, 14.06, 4.907], [3.532, 6.222, 1.489], [6.325, 9.968, 0.342], [4.244, 9.263, 2.2], [4.974, 12.507, 12.841], [2.713, 3.64, 2.895], [6.537, 0.059, 5.99], [4.867, 6.004, 7.465], [3.458, 1.692, 7.149], [10.789, 2.312, 5.954], [2.579, 10.087, 7.838], [4.231, 1.947, 9.96], [1.373, 12.834, 10.699]], "Te": [[8.222, 9.789, 10.853], [1.874, 7.546, 8.746], [6.73, 7.7, 8.732], [9.997, 5.019, 4.676], [11.394, 7.133, 10.611], [11.071, 0.41, 13.56], [2.578, 4.482, 5.643], [6.66, 5.606, 2.132], [8.089, 8.762, 4.495], [5.228, 2.638, 3.688], [8.226, 12.359, 7.194], [8.656, 1.64, 8.328], [2.267, 4.08, 10.43], [10.582, 9.642, 7.61], [1.057, 6.978, 2.805], [11.6, 13.734, 6.724], [12.064, 3.478, 8.567], [4.204, 13.086, 7.442], [13.424, 2.701, 4.536], [10.378, 10.865, 0.142], [8.918, 1.101, 3.983], [11.764, 11.728, 10.489], [7.95, 6.525, 12.779], [11.461, 5.687, 0.395], [13.158, 6.61, 6.462], [3.046, 0.777, 13.066], [6.273, 3.871, 9.756], [0.264, 1.2, 10.204], [0.275, 11.73, 8.306], [2.118, 14.205, 2.976]]}}, "structure_relaxed_by_dft": {"cubic_cell_side_angstrom": 14.366, "positions_angstrom": {"As": [[14.061, 12.477, 12.765], [5.128, 11.264, 4.058], [6.548, 13.249, 3.939], [6.255, 13.709, 10.863], [8.538, 12.355, 1.473], [7.275, 1.789, 1.083], [13.331, 10.506, 3.056], [1.965, 9.965, 5.427], [13.461, 5.887, 11.063], [4.674, 4.409, 13.652], [2.578, 10.683, 0.923], [4.577, 7.685, 5.493], [13.504, 2.88, 13.571], [0.172, 10.101, 12.191], [6.307, 2.528, 13.206], [14.023, 10.784, 5.415], [0.652, 4.606, 0.1], [2.586, 7.256, 12.959], [0.827, 1.036, 7.69], [7.069, 4.754, 6.203], [13.437, 8.821, 13.97], [11.425, 8.919, 3.458], [4.004, 10.851, 11.5]], "Ge": [[3.123, 12.245, 5.114], [8.43, 13.942, 11.955], [1.575, 7.197, 5.954], [12.023, 4.436, 12.43], [8.619, 0.014, 0.033], [0.112, 3.383, 6.989], [12.735, 9.657, 9.407], [10.066, 1.083, 10.766], [10.179, 7.939, 12.882], [6.587, 6.554, 4.621], [0.562, 9.399, 1.504], [12.314, 6.262, 3.621], [0.2, 6.712, 13.149], [8.38, 3.883, 13.174], [9.962, 3.515, 11.357], [9.754, 4.098, 8.935], [2.414, 3.342, 13.151], [9.652, 11.767, 12.21], [2.435, 9.707, 13.05], [12.3, 8.993, 5.744], [12.19, 0.429, 9.42]], "Sb": [[4.655, 5.668, 11.261], [9.54, 4.016, 1.263], [9.115, 6.16, 7.215], [5.142, 0.289, 2.072], [8.151, 7.705, 1.242], [9.991, 12.772, 3.753], [12.577, 13.073, 2.433], [0.905, 14.135, 0.273], [6.266, 11.573, 9.201], [6.127, 9.805, 6.1], [5.812, 8.921, 12.142], [11.914, 2.292, 1.309], [13.987, 13.913, 4.89], [3.289, 6.394, 1.15], [6.448, 9.936, 0.413], [4.296, 8.981, 2.036], [5.166, 12.655, 13.082], [2.496, 3.76, 3.134], [6.401, 0.145, 6.283], [5.124, 6.022, 7.65], [3.254, 1.786, 7.05], [10.933, 2.034, 6.05], [2.529, 10.147, 8.089], [3.934, 1.943, 9.884], [1.587, 13.037, 10.937]], "Te": [[8.325, 9.874, 10.991], [1.702, 7.578, 8.729], [7.095, 7.516, 8.955], [10.078, 4.944, 4.54], [11.326, 7.292, 10.474], [11.158, 0.401, 13.763], [2.688, 4.54, 5.835], [6.452, 5.658, 2.163], [8.259, 8.598, 4.502], [5.025, 2.698, 3.553], [8.198, 12.564, 7.382], [8.743, 1.713, 8.385], [2.273, 4.194, 10.502], [10.712, 9.823, 7.552], [1.038, 7.225, 2.8], [11.623, 13.693, 6.712], [12.322, 3.272, 8.83], [4.271, 13.169, 7.621], [13.574, 2.441, 4.579], [10.395, 10.951, 0.272], [9.394, 1.16, 3.772], [11.624, 11.957, 10.515], [7.847, 6.453, 12.903], [11.379, 5.996, 0.17], [13.203, 6.566, 6.272], [3.261, 0.575, 13.232], [6.197, 3.639, 9.901], [0.509, 1.253, 10.36], [0.309, 11.913, 8.591], [2.054, 13.577, 2.911]]}}, "structure_as_vasp_had_left_it": {"cubic_cell_side_angstrom": 14.349, "positions_angstrom": {"As": [[14.038, 12.451, 12.732], [5.019, 11.245, 4.146], [6.513, 13.152, 3.839], [6.254, 13.714, 10.831], [8.551, 12.291, 1.466], [7.257, 1.755, 1.109], [13.296, 10.505, 3.062], [1.958, 9.983, 5.393], [13.451, 5.855, 11.082], [4.654, 4.423, 13.705], [2.572, 10.736, 0.918], [4.53, 7.643, 5.482], [13.481, 2.848, 13.571], [0.188, 10.06, 12.181], [6.289, 2.536, 13.237], [13.982, 10.762, 5.426], [0.613, 4.585, 0.153], [2.555, 7.216, 12.998], [0.95, 1.066, 7.668], [7.039, 4.712, 6.187], [13.411, 8.826, 13.979], [11.417, 8.871, 3.443], [3.974, 10.822, 11.439]], "Ge": [[3.035, 12.302, 5.182], [8.428, 13.908, 11.927], [1.513, 7.191, 5.959], [11.995, 4.441, 12.468], [8.606, 14.336, 0.026], [0.193, 3.414, 6.95], [12.738, 9.638, 9.351], [10.071, 1.077, 10.751], [10.15, 7.987, 12.772], [6.561, 6.539, 4.634], [0.57, 9.42, 1.522], [12.326, 6.214, 3.663], [0.159, 6.701, 13.183], [8.381, 3.865, 13.188], [9.958, 3.506, 11.36], [9.752, 4.095, 8.93], [2.402, 3.338, 13.208], [9.651, 11.726, 12.163], [2.454, 9.679, 13.049], [12.266, 8.955, 5.74], [12.22, 0.432, 9.406]], "Sb": [[4.63, 5.73, 11.335], [9.549, 3.958, 1.3], [9.063, 6.151, 7.209], [5.087, 0.224, 1.979], [8.143, 7.679, 1.236], [9.999, 12.708, 3.759], [12.568, 13.094, 2.437], [0.88, 14.114, 0.263], [6.275, 11.589, 9.152], [6.082, 9.751, 6.156], [5.784, 8.885, 12.083], [11.908, 2.206, 1.321], [13.979, 13.918, 4.9], [3.373, 6.414, 1.235], [6.492, 9.964, 0.356], [4.362, 9.135, 2.094], [5.141, 12.624, 13.035], [2.464, 3.776, 2.769], [6.456, 0.169, 6.137], [5.048, 5.936, 7.624], [3.381, 1.927, 7.151], [10.892, 2.033, 6.072], [2.574, 10.142, 8.048], [4.014, 1.98, 10.002], [1.607, 13.018, 10.936]], "Te": [[8.364, 9.78, 10.965], [1.789, 7.552, 8.73], [6.984, 7.523, 8.922], [10.049, 4.942, 4.555], [11.332, 7.266, 10.41], [11.148, 0.36, 13.703], [2.616, 4.583, 5.554], [6.459, 5.62, 2.185], [8.221, 8.597, 4.522], [4.895, 2.597, 3.509], [8.198, 12.537, 7.307], [8.711, 1.718, 8.37], [2.283, 4.209, 10.547], [10.67, 9.811, 7.538], [1.035, 7.232, 2.803], [11.623, 13.681, 6.729], [12.328, 3.265, 8.776], [4.308, 13.302, 7.599], [13.543, 2.455, 4.558], [10.414, 10.903, 0.241], [9.306, 1.096, 3.816], [11.642, 11.935, 10.484], [7.84, 6.437, 12.893], [11.333, 5.994, 0.231], [13.14, 6.531, 6.345], [3.232, 0.588, 13.216], [6.233, 3.733, 9.948], [0.563, 1.274, 10.331], [0.351, 11.918, 8.56], [2.061, 13.578, 2.925]]}}, "notes_on_the_results": {"why_null": "Values of youngs_modulus_gpa, bulk_modulus_gpa and shear_modulus_gpa that aren't known to be sound are left out."}, "run_times": ["melt and quench on a learned NEP in LAMMPS, and an anneal on PET-MAD-S 1.6, 6 runs (99 to 101 atoms): 951 to 1,041 s each on 4 vCPUs (AMD EPYC).", "r²SCAN+rVV10 relaxation in our DFT code, 6 runs (99 to 101 atoms): 80 to 185 s each on 8 vCPUs (AMD EPYC).", "r²SCAN optical spectrum and HSE06 levels in our DFT code, 6 runs (99 to 101 atoms): 150 to 196 s each on 16 vCPUs (AMD EPYC, Intel Xeon)."]}